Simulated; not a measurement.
{"series": "On HfF₄(100), ZnL₂ hands one L to one Hf atom, and leaves with one of the surface's halogen atoms", "what_changes": "the ligand L", "about": "These values are gathered from the members' own records, and the series may have further members that aren't given here. A pair of members is compared in the methods that have both. The methods disagree on it if two put it in opposite orders, each by more than any stated margin, and it's otherwise too close to tell if one is within that margin. Signs are counted likewise. A percentage is null where the mean size is within the margin. Agreement between methods doesn't show that they're right.", "quantities": [{"quantity": "the largest rise on the whole way from the reactants to the products, any desorption included, in eV", "methods_and_checks": ["A model of a step in thermal atomic layer etching. Materials and reagents are varied systematically, so this pair needn't be a known or workable etch. A star marks what is bound to the surface. Each gas is the one written molecule, though some would condense or form dimers, as those of Al and Ga do strongly. Plane-wave PAW DFT on slabs in the DFT code, with no zero-point terms. A learned potential proposed the structures, r²SCAN+rVV10 converged them, and any other method is a single point on those. This sort missed our check against the temperatures at which chlorosilanes begin to exchange Cl for F on fluoride powders, which tests only an order. Over 14 cases, the path's highest point over the free reagent in r²SCAN+rVV10 put 16 of 22 like pairs (73%) in the measured order, where the mark was 75% and chance gives 50%. No other reagent or sort of surface was tested. Si(CH₃)₄, which doesn't react, lay above SiCl₄ on 5 of the 5 fluorides that have both values, where the mark was 5 of 6. No single step's measured barrier was found. RPBE has no dispersion term, so can put a state that dispersion binds, as it does a large adsorbed molecule, far too high. The methods' agreement is therefore also counted without it. A search with twice the effort and another seed led DFT to a highest saddle or a product over 0.1 eV lower in 8 of 28 repeated cases (by up to 1.19 eV), and to another sort of outcome in 3. On bare oxides alone, it found a lower one in 4 of 7. "], "members": [{"member": "CH₃", "note": "F* + Zn(CH₃)₂ → CH₃* + ZnF(CH₃). Zn goes to a terminal F of the same Hf atom. In r²SCAN+rVV10 this path's own products lie 1.9 eV above the saddle. Only a part of the step has a saddle, so this path may rise further. Its own record lists a doubt.", "r²SCAN+rVV10": 2.04, "HSE06-D3(BJ)": 1.9, "rev-vdW-DF2": 1.75, "RPBE": 1.26, "ωB97M-V": 1.98}, {"member": "C₂H₅", "note": "F* + Zn(C₂H₅)₂ → C₂H₅* + ZnF(C₂H₅). Zn goes to a terminal F of the same Hf atom. The Zn–F bond is already made at the path's start, and its forming may have a barrier. In r²SCAN+rVV10 this path's own products lie 1.6 eV above the saddle. Its own record lists a doubt.", "r²SCAN+rVV10": 2.01, "HSE06-D3(BJ)": 1.89, "rev-vdW-DF2": 1.59, "RPBE": 1.37, "ωB97M-V": 1.98}], "agreement": {"margin": 0.03, "all methods but RPBE": {"on_each_member's_sign": {"agree": 2, "disagree": 0}, "on_each_pair's_order": {"agree": 0, "disagree": 0, "too_close_to_tell": 1}}, "all methods": {"on_each_member's_sign": {"agree": 2, "disagree": 0}, "on_each_pair's_order": {"agree": 0, "disagree": 1}}, "HSE06-D3(BJ) against r²SCAN+rVV10": {"on_each_member's_sign": {"agree": 2, "disagree": 0}, "on_each_pair's_order": {"agree": 0, "disagree": 0, "too_close_to_tell": 1}, "mean_difference": -0.13, "mean_absolute_difference_as_percent_of_the_mean_size": 6.4, "mean_absolute_difference_in_changes_between_members_as_percent_of_their_mean_size": 66.7}, "rev-vdW-DF2 against r²SCAN+rVV10": {"on_each_member's_sign": {"agree": 2, "disagree": 0}, "on_each_pair's_order": {"agree": 0, "disagree": 0, "too_close_to_tell": 1}, "mean_difference": -0.355, "mean_absolute_difference_as_percent_of_the_mean_size": 17.5, "mean_absolute_difference_in_changes_between_members_as_percent_of_their_mean_size": 433.3}, "ωB97M-V against r²SCAN+rVV10": {"on_each_member's_sign": {"agree": 2, "disagree": 0}, "on_each_pair's_order": {"agree": 0, "disagree": 0, "too_close_to_tell": 1}, "mean_difference": -0.045, "mean_absolute_difference_as_percent_of_the_mean_size": 2.2, "mean_absolute_difference_in_changes_between_members_as_percent_of_their_mean_size": 100.0}, "RPBE against r²SCAN+rVV10": {"on_each_member's_sign": {"agree": 2, "disagree": 0}, "on_each_pair's_order": {"agree": 0, "disagree": 0, "too_close_to_tell": 1}, "mean_difference": -0.71, "mean_absolute_difference_as_percent_of_the_mean_size": 35.1, "mean_absolute_difference_in_changes_between_members_as_percent_of_their_mean_size": 466.7}}}, {"quantity": "the adsorption energy, in eV", "methods_and_checks": ["A model of a step in thermal atomic layer etching. Materials and reagents are varied systematically, so this pair needn't be a known or workable etch. A star marks what is bound to the surface. Each gas is the one written molecule, though some would condense or form dimers, as those of Al and Ga do strongly. Plane-wave PAW DFT on slabs in the DFT code, with no zero-point terms. A learned potential proposed the structures, r²SCAN+rVV10 converged them, and any other method is a single point on those. This sort missed our check against the temperatures at which chlorosilanes begin to exchange Cl for F on fluoride powders, which tests only an order. Over 14 cases, the path's highest point over the free reagent in r²SCAN+rVV10 put 16 of 22 like pairs (73%) in the measured order, where the mark was 75% and chance gives 50%. No other reagent or sort of surface was tested. Si(CH₃)₄, which doesn't react, lay above SiCl₄ on 5 of the 5 fluorides that have both values, where the mark was 5 of 6. No single step's measured barrier was found. RPBE has no dispersion term, so can put a state that dispersion binds, as it does a large adsorbed molecule, far too high. The methods' agreement is therefore also counted without it. A search with twice the effort and another seed led DFT to a highest saddle or a product over 0.1 eV lower in 8 of 28 repeated cases (by up to 1.19 eV), and to another sort of outcome in 3. On bare oxides alone, it found a lower one in 4 of 7. "], "members": [{"member": "CH₃", "note": "F* + Zn(CH₃)₂ → CH₃* + ZnF(CH₃). Its own record lists a doubt.", "r²SCAN+rVV10": -0.87, "HSE06-D3(BJ)": -0.78, "rev-vdW-DF2": -0.58, "RPBE": 0.28, "ωB97M-V": -0.84}, {"member": "C₂H₅", "note": "F* + Zn(C₂H₅)₂ → C₂H₅* + ZnF(C₂H₅). Its own record lists a doubt.", "r²SCAN+rVV10": -0.88, "HSE06-D3(BJ)": -0.79, "rev-vdW-DF2": -0.58, "RPBE": 0.45, "ωB97M-V": -0.84}], "agreement": {"margin": 0.03, "all methods but RPBE": {"on_each_member's_sign": {"agree": 2, "disagree": 0}, "on_each_pair's_order": {"agree": 0, "disagree": 0, "too_close_to_tell": 1}}, "all methods": {"on_each_member's_sign": {"agree": 0, "disagree": 2}, "on_each_pair's_order": {"agree": 0, "disagree": 0, "too_close_to_tell": 1}}, "HSE06-D3(BJ) against r²SCAN+rVV10": {"on_each_member's_sign": {"agree": 2, "disagree": 0}, "on_each_pair's_order": {"agree": 0, "disagree": 0, "too_close_to_tell": 1}, "mean_difference": 0.09, "mean_absolute_difference_as_percent_of_the_mean_size": 10.3, "mean_absolute_difference_in_changes_between_members_as_percent_of_their_mean_size": null}, "rev-vdW-DF2 against r²SCAN+rVV10": {"on_each_member's_sign": {"agree": 2, "disagree": 0}, "on_each_pair's_order": {"agree": 0, "disagree": 0, "too_close_to_tell": 1}, "mean_difference": 0.295, "mean_absolute_difference_as_percent_of_the_mean_size": 33.7, "mean_absolute_difference_in_changes_between_members_as_percent_of_their_mean_size": null}, "ωB97M-V against r²SCAN+rVV10": {"on_each_member's_sign": {"agree": 2, "disagree": 0}, "on_each_pair's_order": {"agree": 0, "disagree": 0, "too_close_to_tell": 1}, "mean_difference": 0.035, "mean_absolute_difference_as_percent_of_the_mean_size": 4.0, "mean_absolute_difference_in_changes_between_members_as_percent_of_their_mean_size": null}, "RPBE against r²SCAN+rVV10": {"on_each_member's_sign": {"agree": 0, "disagree": 2}, "on_each_pair's_order": {"agree": 0, "disagree": 0, "too_close_to_tell": 1}, "mean_difference": 1.24, "mean_absolute_difference_as_percent_of_the_mean_size": 141.7, "mean_absolute_difference_in_changes_between_members_as_percent_of_their_mean_size": null}}}, {"quantity": "the reaction energy, in eV", "methods_and_checks": ["A model of a step in thermal atomic layer etching. Materials and reagents are varied systematically, so this pair needn't be a known or workable etch. A star marks what is bound to the surface. Each gas is the one written molecule, though some would condense or form dimers, as those of Al and Ga do strongly. Plane-wave PAW DFT on slabs in the DFT code, with no zero-point terms. A learned potential proposed the structures, r²SCAN+rVV10 converged them, and any other method is a single point on those. This sort missed our check against the temperatures at which chlorosilanes begin to exchange Cl for F on fluoride powders, which tests only an order. Over 14 cases, the path's highest point over the free reagent in r²SCAN+rVV10 put 16 of 22 like pairs (73%) in the measured order, where the mark was 75% and chance gives 50%. No other reagent or sort of surface was tested. Si(CH₃)₄, which doesn't react, lay above SiCl₄ on 5 of the 5 fluorides that have both values, where the mark was 5 of 6. No single step's measured barrier was found. RPBE has no dispersion term, so can put a state that dispersion binds, as it does a large adsorbed molecule, far too high. The methods' agreement is therefore also counted without it. A search with twice the effort and another seed led DFT to a highest saddle or a product over 0.1 eV lower in 8 of 28 repeated cases (by up to 1.19 eV), and to another sort of outcome in 3. On bare oxides alone, it found a lower one in 4 of 7. "], "members": [{"member": "CH₃", "note": "F* + Zn(CH₃)₂ → CH₃* + ZnF(CH₃). Its own record lists a doubt.", "r²SCAN+rVV10": 1.17, "HSE06-D3(BJ)": 1.12, "rev-vdW-DF2": 1.17, "RPBE": 1.26, "ωB97M-V": 1.15}, {"member": "C₂H₅", "note": "F* + Zn(C₂H₅)₂ → C₂H₅* + ZnF(C₂H₅). Its own record lists a doubt.", "r²SCAN+rVV10": 0.86, "HSE06-D3(BJ)": 0.87, "rev-vdW-DF2": 0.94, "RPBE": 1.37, "ωB97M-V": 0.88}], "agreement": {"margin": 0.03, "all methods but RPBE": {"on_each_member's_sign": {"agree": 2, "disagree": 0}, "on_each_pair's_order": {"agree": 1, "disagree": 0}}, "all methods": {"on_each_member's_sign": {"agree": 2, "disagree": 0}, "on_each_pair's_order": {"agree": 0, "disagree": 1}}, "HSE06-D3(BJ) against r²SCAN+rVV10": {"on_each_member's_sign": {"agree": 2, "disagree": 0}, "on_each_pair's_order": {"agree": 1, "disagree": 0}, "mean_difference": -0.02, "mean_absolute_difference_as_percent_of_the_mean_size": 3.0, "mean_absolute_difference_in_changes_between_members_as_percent_of_their_mean_size": 19.4}, "rev-vdW-DF2 against r²SCAN+rVV10": {"on_each_member's_sign": {"agree": 2, "disagree": 0}, "on_each_pair's_order": {"agree": 1, "disagree": 0}, "mean_difference": 0.04, "mean_absolute_difference_as_percent_of_the_mean_size": 3.9, "mean_absolute_difference_in_changes_between_members_as_percent_of_their_mean_size": 25.8}, "ωB97M-V against r²SCAN+rVV10": {"on_each_member's_sign": {"agree": 2, "disagree": 0}, "on_each_pair's_order": {"agree": 1, "disagree": 0}, "mean_difference": 0.0, "mean_absolute_difference_as_percent_of_the_mean_size": 2.0, "mean_absolute_difference_in_changes_between_members_as_percent_of_their_mean_size": 12.9}, "RPBE against r²SCAN+rVV10": {"on_each_member's_sign": {"agree": 2, "disagree": 0}, "on_each_pair's_order": {"agree": 0, "disagree": 1}, "mean_difference": 0.3, "mean_absolute_difference_as_percent_of_the_mean_size": 29.6, "mean_absolute_difference_in_changes_between_members_as_percent_of_their_mean_size": 135.5}}}]}